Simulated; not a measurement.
{"material": "amorphous SiO₂/largely crystalline HfO₂ with an oxide layer of 75% Gd and 25% B", "family": "dipole layers between amorphous silica and largely crystalline hafnia", "design": {"dopant": "B", "codopant": "Gd", "share": 75}, "added_cations_1e14_per_cm2": {"B": 1.81, "Gd": 5.44}, "method": "Learned potentials made this structure. NEP89 quenched the two films, and PET-MAD relaxed them, and then, with every mass set to 25 u, melted the middle of the stack at 5000 K, held it at 3200 K for 4.5 ps, cooled it to 1400 K in 9 ps and then to 100 K, and relaxed it. r²SCAN in VASP at 420 eV (PAW, Γ point, dipole correction) then relaxed it for up to 12 steps, towards 0.12 eV/Å. Atoms tagged 0 stayed where the potentials put them, and those tagged 2 moved as one body. A threshold shift is the vacuum step of a blank, which is the same stack with a layer of HfO₂, less this stack's. The learned potential is poor for open 4f shells, so it melted Y in place of Gd, and only the DFT relaxation tells the two apart. There Gd is trivalent, with its 4f electrons held in the core, so their levels are left out of the gap. Our DFT code has no PAW file of Eu, Gd or Yb with 4f in the core, so VASP calculated these cells. The undoped ones are our DFT code's.", "check_against_measurements": "This method missed its check: for six elements, differences between mean shifts were 0.32 V off, where 0.25 was allowed and predicting no change gives 0.44. That supports a large change's direction, and not its size. The other quantities are unchecked. No measured shift was compared for B. Measured with Gd alone, in other stacks: about −0.35 V from a cap of unknown dose, though +0.11 V without the gate's silicon overlayer (Caraveo-Frescas et al., Applied Physics Letters, 2012).", "limits": "There is no silicon channel, gate metal or fixed charge, and the layer was put at the interface by hand. The potentials have no explicit long-range electrostatics. PET-MAD's energies favour large dipoles more than r²SCAN's do, so it probably exaggerates differences between layers. The slab's free faces can set its gap. The melt's height is fixed by an assumed volume for each oxide, which the added thickness mostly repeats.", "note": "This is one small glass. Its step scatters from glass to glass by 0.6 to 1.2 V, depending on the layer, so only the mean of many is a prediction. A state's shares are of its weight inside VASP's PAW spheres, and another division would give other shares.", "zero_of_the_shifts": "The blank only adds HfO₂ to HfO₂, which should shift nothing, yet its vacuum step lies 0.26 ± 0.05 V from that of the stack with no layer, for an unknown cause. So the zero of these shifts is unsure by about that much, and those from the blank were mostly more negative than the measured ones.", "threshold_shift_of_all_cells_V": {"mean": -0.361, "standard_error": 0.087, "cells": 128, "mean_from_the_stack_with_no_layer": -0.096}, "r2SCAN": {"vacuum_step_hafnia_less_silica_eV": -1.253, "slab_gap_eV": 4.47, "highest_filled_state_shares": {"O": 0.95, "Si": 0.0, "Hf": 0.05, "B": 0.0, "Gd": 0.0}, "lowest_empty_state_shares": {"O": 0.17, "Si": 0.0, "Hf": 0.68, "B": 0.0, "Gd": 0.15}, "threshold_shift_V": -0.161, "largest_force_left_eV_per_angstrom": 0.295, "dopants": {"B": {"effective_coordination_number": 2.95, "oxygen_bond_angstrom": 1.376, "share_of_its_oxygens_on_Si": 0.0, "share_of_its_oxygens_on_Hf": 0.5}, "Gd": {"effective_coordination_number": 5.92, "oxygen_bond_angstrom": 2.31, "share_of_its_oxygens_on_Si": 0.21, "share_of_its_oxygens_on_Hf": 0.69}}, "Si_O_Si_bridges": 45, "oxygens_on_one_Si": 6, "O_O_bonds": 0}, "structure_from_the_learned_potentials": {"cell_angstrom": [10.5, 10.5, 29.0], "elements": "O O O O O Si Si O Si Si Si O Si Si O O O Si O Si Si O O Si Si Si O O O O O Si O O O O O O O O Si O O O Si O O O O O O O O Si O O O Si Si O Si Si Si O Si O Si O O O O O Hf O O O Hf O Hf O O O O O O O Hf O O O Hf Hf O O O O Hf O O O O O O Hf Hf O Hf O Hf O O Hf O O Hf Hf O O Hf O Hf O Hf O Hf O Hf O O Hf O Hf O O Hf O O O O O O O Hf Hf O B Gd O O O O B O Gd O Gd Gd Gd Gd O O O O O", "tags": "10101100000011110010110100110001001100111010000101011100101101001011011021122222121211221221222121211111111222211122211221121112221212122121121111111111111111111111", "positions_angstrom": [[9.685, 7.488, 10.49], [6.463, 9.793, 5.266], [6.246, 7.728, 11.973], [7.145, 3.904, 5.647], [5.861, 5.415, 12.891], [9.327, 0.82, 9.027], [5.062, 9.721, 6.104], [4.737, 3.018, 6.19], [2.286, 0.317, 6.184], [1.471, 7.931, 7.453], [6.609, 5.971, 8.539], [3.157, 4.156, 7.92], [2.001, 5.608, 11.866], [9.57, 6.019, 11.185], [1.239, 8.138, 9.02], [0.276, 0.745, 15.447], [5.326, 6.929, 8.165], [5.747, 4.28, 6.382], [2.583, 4.441, 12.746], [3.699, 2.698, 7.38], [0.238, 8.679, 10.153], [4.009, 1.382, 13.739], [3.79, 0.089, 5.548], [6.123, 5.888, 14.51], [8.681, 3.822, 6.215], [6.807, 9.943, 8.534], [9.93, 10.03, 9.805], [3.995, 8.529, 10.792], [4.597, 8.189, 5.995], [6.177, 4.528, 7.933], [0.676, 4.201, 8.559], [3.964, 2.208, 10.206], [8.748, 3.639, 7.835], [8.982, 10.395, 5.327], [0.39, 5.719, 12.042], [6.617, 5.855, 10.16], [1.889, 9.407, 6.896], [8.011, 6.479, 7.819], [9.736, 2.213, 9.758], [7.692, 0.73, 9.007], [2.158, 4.23, 9.205], [4.516, 2.015, 8.599], [7.314, 6.962, 14.593], [9.978, 0.842, 7.543], [9.97, 1.032, 5.928], [5.452, 10.163, 7.643], [8.366, 7.775, 5.504], [2.468, 2.873, 10.021], [2.732, 6.909, 7.201], [1.257, 8.973, 11.374], [0.962, 0.732, 5.32], [4.841, 3.03, 11.274], [3.587, 0.82, 11.019], [2.733, 8.511, 11.837], [9.45, 2.54, 5.568], [2.49, 1.681, 7.057], [4.754, 6.331, 15.207], [7.912, 9.303, 5.845], [5.544, 8.918, 11.163], [6.425, 9.108, 9.836], [9.066, 6.73, 6.559], [6.742, 6.224, 11.73], [4.341, 6.862, 6.855], [4.889, 5.607, 5.95], [4.102, 0.348, 12.499], [9.337, 5.275, 5.877], [9.738, 3.7, 9.097], [5.572, 10.202, 12.169], [0.046, 7.358, 6.889], [2.313, 5.475, 10.247], [9.269, 4.815, 10.152], [7.828, 9.237, 7.479], [9.653, 9.337, 22.194], [1.651, 9.285, 19.942], [4.083, 5.897, 20.044], [0.266, 0.587, 21.914], [6.985, 7.587, 23.285], [5.833, 2.337, 23.724], [4.394, 2.335, 22.204], [3.025, 9.329, 23.666], [6.73, 0.875, 17.816], [0.581, 5.838, 23.73], [7.377, 6.539, 17.454], [5.834, 5.84, 23.724], [6.617, 4.461, 15.154], [1.673, 2.37, 19.654], [6.985, 4.088, 23.29], [3.024, 5.832, 23.678], [4.167, 9.416, 19.875], [0.267, 4.085, 21.917], [9.65, 2.338, 22.197], [2.95, 7.625, 19.531], [2.988, 0.586, 21.719], [5.514, 4.085, 21.908], [3.025, 2.328, 23.683], [1.647, 7.794, 17.764], [9.652, 5.838, 22.193], [6.944, 9.158, 19.276], [0.582, 2.335, 23.734], [9.611, 5.874, 16.008], [4.157, 2.28, 20.118], [3.167, 9.578, 12.989], [9.382, 5.856, 20.139], [5.488, 2.39, 18.563], [0.543, 5.899, 17.603], [1.634, 9.317, 15.323], [0.3, 9.292, 18.511], [5.515, 7.584, 21.899], [4.396, 5.833, 22.203], [2.991, 7.573, 21.718], [8.272, 2.341, 23.662], [8.128, 7.411, 19.564], [7.079, 9.187, 16.469], [6.872, 5.817, 19.858], [1.733, 7.583, 23.303], [1.732, 4.082, 23.31], [8.241, 4.087, 21.705], [1.531, 3.881, 17.461], [8.368, 7.638, 16.1], [8.241, 0.591, 21.705], [6.982, 0.588, 23.287], [9.603, 7.644, 18.027], [2.812, 0.602, 19.577], [8.272, 9.338, 23.655], [2.756, 4.079, 19.586], [9.409, 9.316, 20.078], [7.98, 0.509, 19.597], [2.989, 4.075, 21.726], [0.582, 9.335, 23.731], [4.398, 9.334, 22.196], [9.352, 2.291, 19.946], [1.734, 0.583, 23.305], [9.364, 0.321, 18.04], [0.269, 7.588, 21.909], [8.149, 4.145, 19.675], [5.834, 9.337, 23.717], [8.273, 5.841, 23.657], [4.166, 0.868, 17.956], [8.243, 7.585, 21.702], [4.35, 7.682, 17.928], [4.19, 3.955, 18.162], [5.512, 0.587, 21.902], [8.214, 4.416, 16.436], [5.437, 9.588, 17.738], [2.097, 5.621, 16.152], [2.286, 4.22, 16.292], [5.45, 5.762, 18.195], [9.718, 9.15, 15.556], [1.542, 0.387, 17.896], [9.532, 4.376, 18.133], [1.655, 5.789, 19.343], [0.406, 9.89, 15.381], [2.634, 7.014, 12.44], [3.147, 7.706, 15.868], [6.862, 2.282, 19.986], [8.409, 0.506, 16.119], [0.086, 2.281, 18.069], [2.821, 0.765, 15.794], [4.326, 3.569, 13.327], [8.284, 6.032, 12.158], [2.924, 3.292, 15.562], [4.254, 9.616, 16.083], [8.878, 2.611, 16.229], [6.878, 3.889, 17.956]]}, "structure_after_r2SCAN": {"cell_angstrom": [10.5, 10.5, 29.0], "elements": "O O O O O Si Si O Si Si Si O Si Si O O O Si O Si Si O O Si Si Si O O O O O Si O O O O O O O O Si O O O Si O O O O O O O O Si O O O Si Si O Si Si Si O Si O Si O O O O O Hf O O O Hf O Hf O O O O O O O Hf O O O Hf Hf O O O O Hf O O O O O O Hf Hf O Hf O Hf O O Hf O O Hf Hf O O Hf O Hf O Hf O Hf O Hf O O Hf O Hf O O Hf O O O O O O O Hf Hf O B Gd O O O O B O Gd O Gd Gd Gd Gd O O O O O", "tags": "10101100000011110010110100110001001100111010000101011100101101001011011021122222121211221221222121211111111222211122211221121112221212122121121111111111111111111111", "positions_angstrom": [[9.716, 7.488, 10.445], [6.463, 9.793, 5.266], [6.202, 7.62, 11.951], [7.145, 3.904, 5.647], [5.977, 5.232, 12.784], [9.339, 0.813, 9.036], [5.062, 9.721, 6.104], [4.737, 3.018, 6.19], [2.286, 0.317, 6.184], [1.471, 7.931, 7.453], [6.609, 5.971, 8.539], [3.157, 4.156, 7.92], [2.049, 5.586, 11.871], [9.625, 6.031, 11.157], [1.275, 8.159, 9.021], [0.546, 0.372, 15.164], [5.326, 6.929, 8.165], [5.747, 4.28, 6.382], [2.569, 4.389, 12.746], [3.699, 2.698, 7.38], [0.27, 8.683, 10.153], [4.269, 1.288, 13.656], [3.79, 0.089, 5.548], [6.358, 5.528, 14.389], [8.681, 3.822, 6.215], [6.807, 9.943, 8.534], [9.969, 10.04, 9.821], [4.0, 8.486, 10.752], [4.597, 8.189, 5.995], [6.177, 4.528, 7.933], [0.676, 4.201, 8.559], [3.965, 2.195, 10.182], [8.748, 3.639, 7.835], [8.982, 10.395, 5.327], [0.442, 5.763, 12.025], [6.654, 5.817, 10.136], [1.889, 9.407, 6.896], [8.011, 6.479, 7.819], [9.744, 2.21, 9.762], [7.699, 0.712, 9.039], [2.16, 4.219, 9.204], [4.516, 2.015, 8.599], [7.441, 6.686, 14.467], [9.978, 0.842, 7.543], [9.97, 1.032, 5.928], [5.452, 10.163, 7.643], [8.366, 7.775, 5.504], [2.462, 2.852, 10.011], [2.732, 6.909, 7.201], [1.283, 8.917, 11.398], [0.962, 0.732, 5.32], [4.85, 2.999, 11.24], [3.632, 0.776, 10.952], [2.772, 8.478, 11.839], [9.45, 2.54, 5.568], [2.49, 1.681, 7.057], [4.969, 5.758, 15.16], [7.912, 9.303, 5.845], [5.57, 8.81, 11.093], [6.462, 9.007, 9.78], [9.066, 6.73, 6.559], [6.79, 6.151, 11.696], [4.341, 6.862, 6.855], [4.889, 5.607, 5.95], [4.228, 0.308, 12.389], [9.337, 5.275, 5.877], [9.741, 3.692, 9.093], [5.666, 10.121, 12.051], [0.046, 7.358, 6.889], [2.346, 5.46, 10.249], [9.306, 4.808, 10.158], [7.828, 9.237, 7.479], [9.946, 8.999, 21.851], [1.947, 8.972, 19.642], [4.359, 5.556, 19.718], [0.558, 0.249, 21.571], [7.277, 7.248, 22.942], [6.126, 1.998, 23.381], [4.686, 1.997, 21.862], [3.318, 8.99, 23.324], [6.993, 0.534, 17.515], [0.873, 5.499, 23.387], [7.704, 6.209, 17.242], [6.126, 5.502, 23.381], [6.958, 4.104, 14.889], [1.973, 2.017, 19.367], [7.278, 3.749, 22.947], [3.316, 5.493, 23.335], [4.464, 9.095, 19.553], [0.559, 3.747, 21.574], [9.943, 1.999, 21.854], [3.217, 7.288, 19.236], [3.28, 0.247, 21.376], [5.806, 3.747, 21.565], [3.317, 1.989, 23.34], [1.904, 7.458, 17.528], [9.944, 5.499, 21.85], [7.229, 8.819, 18.982], [0.874, 1.996, 23.391], [9.87, 5.565, 15.745], [4.452, 1.943, 19.796], [3.245, 9.589, 12.941], [9.687, 5.543, 19.779], [5.77, 2.046, 18.249], [0.743, 5.595, 17.43], [1.817, 8.888, 15.096], [0.586, 8.978, 18.22], [5.807, 7.245, 21.556], [4.689, 5.495, 21.861], [3.283, 7.235, 21.375], [8.565, 2.002, 23.319], [8.38, 7.047, 19.242], [7.335, 8.831, 16.246], [7.154, 5.446, 19.569], [2.026, 7.244, 22.96], [2.024, 3.744, 22.967], [8.534, 3.749, 21.362], [1.801, 3.598, 17.298], [8.647, 7.329, 15.862], [8.533, 0.253, 21.362], [7.274, 0.249, 22.944], [9.883, 7.353, 17.716], [3.102, 0.272, 19.269], [8.565, 8.999, 23.312], [3.028, 3.734, 19.264], [9.703, 9.008, 19.758], [8.262, 0.155, 19.264], [3.281, 3.736, 21.383], [0.875, 8.996, 23.388], [4.69, 8.995, 21.853], [9.633, 1.935, 19.618], [2.026, 0.245, 22.962], [9.609, -0.052, 17.688], [0.562, 7.249, 21.566], [8.395, 3.789, 19.358], [6.126, 8.999, 23.374], [8.566, 5.502, 23.314], [4.44, 0.533, 17.646], [8.536, 7.246, 21.359], [4.6, 7.364, 17.645], [4.461, 3.587, 17.846], [5.804, 0.249, 21.56], [8.539, 4.074, 16.158], [5.69, 9.258, 17.463], [2.262, 5.311, 15.938], [2.469, 3.928, 16.092], [5.702, 5.419, 17.851], [9.901, 8.808, 15.16], [1.82, 0.054, 17.602], [9.789, 4.038, 17.848], [1.943, 5.474, 19.093], [0.618, 9.512, 15.085], [2.72, 6.981, 12.468], [3.359, 7.341, 15.632], [7.152, 1.949, 19.661], [8.626, 0.19, 15.731], [0.361, 1.913, 17.745], [3.043, 0.392, 15.493], [4.362, 3.519, 13.342], [8.338, 6.067, 12.115], [3.07, 3.007, 15.333], [4.52, 9.248, 15.8], [9.207, 2.289, 15.932], [7.162, 3.528, 17.629]]}, "run_times": ["melt and quench of 2 cells with the learned potential PET-MAD, 64 runs (164 atoms): 2,567 to 9,556 s each on 4 vCPUs (AMD EPYC, Intel Xeon).", "r²SCAN relaxation in VASP, 128 runs (164 atoms): 756 to 5,720 s each on 16 vCPUs (AMD EPYC, Intel Xeon).", "HSE06 single point in VASP, 4 runs (164 atoms): 1,456 to 2,248 s each on 16 vCPUs (AMD EPYC, Intel Xeon)."]}